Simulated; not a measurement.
{"formula": "C10H10Br4", "space_group": "P2_1/c", "property": "relaxed structure and formation energy", "method": {"name": "r²SCAN+rVV10", "program": "dft", "known_error": "On molecular and organic crystals with hydrogen in our tests, none with a Hubbard U, it put 14 formation energies 0.1 eV per atom below their measured enthalpies, and made volumes 5% too small, on average. Its competing phases and elements may have used any of our builds. Put on one zero, their energies agreed within 0.13 meV per atom in nine of ten, but about one magnetic run in fifty ended in another state."}, "notes": ["The hull is built from a list of measured and predicted phases of these elements, in the same method. Most of those were relaxed by a learned potential and then loosely by DFT, which in a few left the potential's cell as it was.", "The formation energy leaves out zero-point energy, which matters with so much hydrogen.", "The cohesive energy is relative to free atoms, and not to free molecules.", "An organic compound can lie far above the hull and still keep, since its bonds change only over high barriers.", "The groups are judged by their atoms' distances, and leave out bonds to metals.", "A label such as C1 counts that element's sites, in the structure's order.", "The formation energy is relative to graphite, H₂ molecules and solid Br₂.", "Our list of phases has no other structure of this formula, so none was compared.", "In a crystal of molecules, the gap in r²SCAN+rVV10 was typically 35 to 45% narrower than by G₀W₀ in our tests."], "values": {"formation_energy_eV_per_atom": -0.065, "energy_above_hull_meV_per_atom": 103, "cohesive_energy_eV_per_atom": 4.5, "band_gap_eV": 3.08, "gap_is_direct": false, "least_direct_gap_eV": 3.2, "density_g_per_cm3": 2.54, "volume_Å3_per_atom": 12.25, "magnetic_order": "none", "covalent_groups_of_non_metals_per_formula_unit": {"C10H10Br4": 1}, "dimensions_of_bonding": 0, "is_polar": false, "nearest_neighbours_Å": {"C–H": 1.08, "C–C": 1.39, "C–Br": 1.99}, "neighbours": {"C1 and C3": "3 C at 1.39 to 1.48 Å", "C2 and C5": "2 H at 1.08 to 1.09 Å (110 to 111° apart), 1 C at 1.48 Å and 1 Br at 1.99 to 2.00 Å (C–C–Br 110 to 111°)", "C4": "1 H at 1.09 Å and 2 C at 1.39 Å (C–C–C 122°)", "H1, H2, H3, H4 and H5": "1 C at 1.08 to 1.09 Å", "Br1 and Br2": "1 C at 1.99 to 2.00 Å"}, "lowest_mixture_of_other_formulas": [{"formula": "C", "share_of_atoms": 0.354}, {"formula": "HBr", "space_group": "Cmc2_1", "share_of_atoms": 0.333, "formation_energy_eV_per_atom": -0.264, "structure_is_from": "the Materials Project"}, {"formula": "CH4", "space_group": "I-43m", "share_of_atoms": 0.312, "formation_energy_eV_per_atom": -0.258, "structure_is_from": "the Materials Project"}], "energy_above_that_mixture_meV_per_atom": 103}, "measured": ["Measured at 298 K: a = 6.970 Å, b = 9.880 Å, c = 9.235 Å and β = 103.64° (Wang et al., Acta Crystallographica E, 2006; COD 2210939). The relaxed volume is 4.9% smaller. In the measured cell, the relaxed fractional coordinates put every atom but H within 0.11 Å of its measured place, and every H within 0.28 Å. A measured place of H is often rough, above all where it was found with X-rays, which hardly see H and put it too near the atom that it is bonded to.", "Measured: volume 12.87 Å³/atom (298 K, diffraction)."], "structure": {"cell": {"a": 6.783, "b": 9.87, "c": 9.023, "beta": 103.27}, "sites": [["C", "4e", 0.0501, 0.0891, 0.1251], ["C", "4e", 0.1139, 0.1822, 0.2564], ["C", "4e", 0.1471, 0.589, 0.4679], ["C", "4e", 0.1921, 0.5007, 0.5915], ["C", "4e", 0.3117, 0.675, 0.4359], ["H", "4e", -0.0087, 0.232, 0.2939], ["H", "4e", 0.2181, 0.1351, 0.3521], ["H", "4e", 0.3116, 0.6837, 0.3158], ["H", "4e", 0.3443, 0.5006, 0.6636], ["H", "4e", 0.4601, 0.6438, 0.5007], ["Br", "4e", 0.2768, 0.1656, 0.6998], ["Br", "4e", 0.2877, 0.6344, 0.0023]], "relaxed_in": "r²SCAN+rVV10", "before_relaxation": {"source": "a measured one from the Crystallography Open Database", "space_group": "P2_1/c", "cell": {"a": 6.97, "b": 9.88, "c": 9.235, "beta": 103.64}, "sites": [["C", "4e", 0.0561, 0.088, 0.1222], ["C", "4e", 0.1232, 0.1802, 0.2528], ["C", "4e", 0.1369, 0.5903, 0.4656], ["C", "4e", 0.1882, 0.5028, 0.5863], ["C", "4e", 0.2977, 0.6786, 0.4324], ["H", "4e", 0.0093, 0.2151, 0.2841], ["H", "4e", 0.2038, 0.13, 0.3353], ["H", "4e", 0.287, 0.68, 0.3258], ["H", "4e", 0.3163, 0.5054, 0.6451], ["H", "4e", 0.4254, 0.6409, 0.4801], ["Br", "4e", 0.2761, 0.1692, 0.7005], ["Br", "4e", 0.2795, 0.6358, 0.0036]]}}, "notes_on_the_results": {"notes": ["DFT reaches this structure both by itself and after a learned potential has taken the relaxation's first steps. No distortion of lower symmetry was looked for, except any that an order of spins or orbitals brings, so the crystal may be unstable against one.", "The strongest bonds, judged by their lengths, form separate C₁₀H₁₀Br₄ groups, and the shortest contact between those is H–H at 2.62 Å. Between atoms other than H it is Br–Br at 3.46 Å.", "No moments survive from a start with parallel spins.", "The band gap is indirect, from the zone-boundary point k = (0, 0.5, 0.5) to the zone-boundary point k = (0.5, 0, 0). The least direct gap lies at the zone-boundary point k = (0.5, 0, 0). Here k is in the reciprocal axes of the conventional cell."]}, "run_times": {"relaxation_and_ground_state": ["The learned potential PET-MAD, first guess at the structure, which DFT may not use (48 atoms): 19 s on 4 vCPUs (AMD EPYC).", "r²SCAN+rVV10 single point, 2 runs (48 atoms, 20 k-points, spin-polarised): 10 to 11 s each on 16 vCPUs (AMD EPYC).", "r²SCAN+rVV10 relaxation, 4 runs (48 atoms): from 9 s (12 k-points, 5 steps) to 21 s (20 k-points, 11 steps) on 16 vCPUs (AMD EPYC), summing to 56 s.", "r²SCAN+rVV10 single point with band energies, 2 runs (48 atoms, 20 k-points): 8 s (bands at 21 k-points) and 17 s (bands at 76 k-points) on 16 vCPUs (AMD EPYC).", "Together these used 28 vCPU-minutes."]}}